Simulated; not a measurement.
{"formula": "MnAl", "space_group": "P4/mmm", "property": "optical response and colour of a metal", "method": {"name": "r²SCAN", "program": "dft", "known_error": "In our tests on 21 metals, its reflectance near 633 nm missed the measured one by 4 percentage points in the median, but by 19 to 28 in copper, TiN and AuAl₂, and in an earlier test by 38 in VN."}, "notes": ["The spectrum is that of independent particles, without local fields or spin–orbit coupling. The free electrons' damping isn't calculated, but taken as 0.1 eV. The transitions between bands are smeared by 0.1 eV, and their lifetimes, which would smooth peaks and dips, are left out.", "A reflectance is a flat surface's at normal incidence, and the colour is that of its mirror reflection in daylight. They and ε are means over polarisations. The film is free-standing and has that mean ε, and the sunlight is AM1.5G. The sphere is far smaller than the wavelength, and a value for a range is a mean over photon energy. The dip is the lowest clear local minimum from 390 to 750 nm, and its place is only rough.", "These are the figures of the magnetic order that is given, and can change much with that order. The plasma energy and colour can be far off if the moments are false.", "The lowest plasmon is taken as the first energy at which ε₁ rises through zero with an ε₂ under 2, or under 5 if that zero is sharp. The strongest peak of energy loss can lie far higher. Over 8 eV ε₁ often grazes zero, so the plasmon can be many eV wide, and another zero could have counted. Its energy hasn't been tested against measurement.", "The remaining notes are on the crystal's structure and ground state.", "r²SCAN can give a metal moments that are too large, or that the real one lacks, and can choose the wrong order.", "r²SCAN's large moments on Mn made several metals' volumes over 5% too large in our tests."], "values": {"unscreened_plasma_energy_of_free_electrons_eV": 4.12, "least_unscreened_plasma_energy_over_polarisations_eV": 3.29, "polarisation_of_plasmon_and_onset": "along c", "lowest_plasmon_eV": 17.49, "interband_onset_eV": null, "reflectance_percent": {"450 nm": 46, "550 nm": 48, "633 nm": 53, "650 nm": 54}, "permittivity_at_633_nm": {"ε1": -0.32, "ε2": 18}, "dip_in_reflectance": {"wavelength_nm": 400, "reflectance_percent": 44}, "interband_ε2": {"0.5 eV": 43, "0.75 eV": 42, "1 eV": 33, "1.25 eV": 30, "1.5 eV": 23, "2 eV": 18, "3 eV": 13, "5 eV": 12}, "plasmonic_quality_−ε1/ε2_at_633_nm": 0.02, "colour_CIELAB": {"L*": 76, "a*": 2, "b*": 4, "C*": 4}, "sunlight_absorbed_by_an_opaque_piece_percent": 44, "daylight_through_a_10_nm_film_percent": 28, "width_of_hyperbolic_range_eV": 0.0, "absorption_of_a_small_sphere_in_water_um2_per_um3": {"400 to 700 nm": 16, "700 to 1350 nm": 5.0}, "mean_interband_ε2_from_800_to_2500_nm": 34}, "structure": {"cell": {"a": 2.786, "c": 3.578}, "sites": [["Mn", "1a", 0, 0, 0], ["Al", "1d", 0.5, 0.5, 0.5]], "relaxed_in": "r²SCAN", "starting_structure": "a calculated one from the Materials Project"}, "ground_state": {"method": "r²SCAN", "program": "dft", "energy_above_hull_meV_per_atom": 0, "magnetic_order": "antiferromagnetic"}, "notes_on_the_results": {"notes": ["The free electrons' plasma energy is 4.12 eV (3.3 across c and 5.4 along c). The plasmon is given for light polarised along c, where the crystal conducts best. That polarisation's ε₁ first rises through zero at 2.15 eV, but with an ε₂ of 13 that is too damped to count as a plasmon. The lowest zero that is sharp, or has little loss, is the plasmon at 17.49 eV.", "Up to 8 eV, the mean ε₂ of the transitions between bands has local peaks of 45 at 0.6 eV, 17 at 3.5 eV and 12 at 5.0 eV. For light polarised along c, the ε₂ of the transitions between bands is already over 1 at 0.3 eV, the lowest energy that is looked at, so no onset is given. A clear window, in which it stays under 1 just above the plasmon, is looked for only where the plasmon lies under 5 eV.", "At 633 nm, by axis, ε is 1.2 + 21i across c and −3.3 + 12i along c. Depending on the polarisation, it reflects 54% across c and 52% along c, a contrast of 2 points.", "The absorption of a small sphere of it in water has no strong, clear peak between 0.5 and 5 eV, but rises to 43 μm² per μm³ by 5 eV. The sphere's plasmon needs ε₁ near −3.5 and a small ε₂.", "From 0.59 eV to 2.15 eV, ε₁ is negative for one polarisation and positive for another, and that is the widest of several such stretches. But to count as hyperbolic it has to be larger in size than ε₂ in both, and no such range is 0.05 eV wide. Within that stretch it comes nearest at 1.08 eV, where ε is 8.7 + 31i across c and −23 + 37i along c."]}, "run_times": {"this_property": ["r²SCAN single point with independent-particle optics (4 atoms, 3,888 k-points, 28 empty bands, spin-polarised): 23 min on 4 vCPUs (Intel Xeon)."]}}